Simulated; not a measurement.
{"material": "amorphous SiO₂/largely crystalline HfO₂ with an oxide layer of 75% Th and 25% Mg", "family": "dipole layers between amorphous silica and largely crystalline hafnia", "design": {"dopant": "Th", "codopant": "Mg", "share": 25}, "added_cations_1e14_per_cm2": {"Mg": 1.81, "Th": 5.44}, "method": "Learned potentials made this structure. NEP89 quenched the two films, and PET-MAD relaxed them, and then, with every mass set to 25 u, melted the middle of the stack at 5000 K, held it at 3200 K for 4.5 ps, cooled it to 1400 K in 9 ps and then to 100 K, and relaxed it. r²SCAN at 500 eV (PAW, Γ point, dipole correction) then relaxed it for up to 12 steps, towards 0.12 eV/Å. Atoms tagged 0 stayed where the potentials put them, and those tagged 2 moved as one body. The undoped stacks' and crystalline oxides' values were calculated beforehand in the DFT code, with the same PAW files. A threshold shift is the vacuum step of a blank, which is the same stack with a layer of HfO₂, less this stack's.", "check_against_measurements": "This method missed its check: for six elements, differences between mean shifts were 0.32 V off, where 0.25 was allowed and predicting no change gives 0.44. That supports a large change's direction, and not its size. The other quantities are unchecked. No measured shift was compared for Th.", "limits": "There is no silicon channel, gate metal or fixed charge, and the layer was put at the interface by hand. The potentials have no explicit long-range electrostatics. PET-MAD's energies favour large dipoles more than r²SCAN's do, so it probably exaggerates differences between layers. The slab's free faces can set its gap. The melt's height is fixed by an assumed volume for each oxide, which the added thickness mostly repeats.", "note": "This is one small glass. Its step scatters from glass to glass by 0.6 to 1.2 V, depending on the layer, so only the mean of many is a prediction. A state's shares are as the DFT code divides it among the atoms, and another division would give other shares.", "zero_of_the_shifts": "The blank only adds HfO₂ to HfO₂, which should shift nothing, yet its vacuum step lies 0.26 ± 0.05 V from that of the stack with no layer, for an unknown cause. So the zero of these shifts is unsure by about that much, and those from the blank were mostly more negative than the measured ones.", "threshold_shift_of_all_cells_V": {"mean": -0.426, "standard_error": 0.066, "cells": 126, "mean_from_the_stack_with_no_layer": -0.151}, "r2SCAN": {"vacuum_step_hafnia_less_silica_eV": -0.874, "slab_gap_eV": 4.32, "highest_filled_state_shares": {"Si": 0.0, "O": 0.94, "Hf": 0.04, "Mg": 0.0, "Th": 0.01}, "lowest_empty_state_shares": {"Si": 0.04, "O": 0.55, "Hf": 0.06, "Mg": 0.01, "Th": 0.33}, "threshold_shift_V": -0.599, "largest_force_left_eV_per_angstrom": 0.349, "dopants": {"Mg": {"effective_coordination_number": 4.45, "oxygen_bond_angstrom": 2.066, "share_of_its_oxygens_on_Si": 0.3, "share_of_its_oxygens_on_Hf": 0.8}, "Th": {"effective_coordination_number": 5.28, "oxygen_bond_angstrom": 2.31, "share_of_its_oxygens_on_Si": 0.36, "share_of_its_oxygens_on_Hf": 0.68}}, "Si_O_Si_bridges": 42, "oxygens_on_one_Si": 12, "O_O_bonds": 0}, "structure_from_the_learned_potentials": {"cell_angstrom": [10.5, 10.5, 29.0], "elements": "Si Si O O O O O Si O O Si O O O Si O O O Si O O Si Si O O O O Si O O O O Si O Si O Si O Si O O O O O Si O Si Si Si O O Si Si O O O O O O Si O O O O O Si O Si Si O Si O O O O Hf O Hf Hf Hf O O O O O O Hf Hf Hf O O O Hf Hf Hf O O O O O Hf O O O O Hf Hf O O Hf O Hf O O O Hf Hf O O O Hf Hf O O Hf O Hf Hf O Hf O Hf O O O O O O O O O O O O O O O O Mg Mg O Th O O O Th Th O Th Th O Th O O O O", "tags": "0001110101000000110010010001101100011110110111111000000001011011000101102221221221121121121221121121222211112222121212121211112221221111111122221111111111111111111111", "positions_angstrom": [[7.484, 8.54, 6.125], [7.099, 0.85, 6.114], [1.597, 6.34, 5.783], [4.369, 6.661, 13.452], [5.444, 4.589, 12.101], [4.803, 0.214, 11.752], [4.735, 9.194, 8.792], [4.167, 5.179, 12.887], [6.748, 2.186, 5.247], [1.038, 0.8, 10.687], [2.865, 2.581, 6.25], [6.34, 3.605, 7.358], [8.898, 7.745, 6.172], [1.711, 3.65, 5.813], [1.023, 4.974, 6.424], [5.766, 0.5, 7.014], [7.427, 9.48, 15.857], [8.042, 4.321, 11.863], [5.43, 6.338, 5.889], [4.28, 2.982, 5.61], [6.506, 2.355, 11.294], [6.027, 9.98, 8.264], [9.657, 0.68, 7.944], [9.969, 2.785, 11.296], [5.428, 6.012, 7.504], [2.886, 7.628, 7.74], [1.308, 4.886, 8.026], [6.883, 9.003, 14.426], [1.655, 6.443, 10.059], [9.919, 5.189, 6.233], [6.376, 0.424, 9.553], [10.436, 4.897, 12.852], [6.574, 5.019, 8.141], [10.076, 2.051, 8.738], [5.82, 3.424, 5.817], [3.687, 4.724, 9.483], [5.423, 1.205, 10.657], [7.404, 10.132, 13.364], [3.152, 5.959, 10.446], [6.456, 7.503, 5.459], [1.738, 3.134, 10.023], [9.94, 5.115, 10.113], [7.07, 8.876, 7.673], [4.088, 7.224, 10.593], [6.606, 4.021, 11.169], [6.566, 4.661, 9.705], [9.663, 4.382, 11.552], [7.075, 6.172, 15.111], [0.652, 9.762, 10.329], [3.097, 2.569, 7.85], [2.08, 8.963, 5.654], [1.762, 10.338, 6.484], [2.645, 7.499, 6.135], [8.332, 1.097, 7.134], [2.472, 10.2, 7.928], [7.482, 9.965, 5.314], [10.321, 6.966, 8.183], [2.214, 9.082, 10.038], [4.007, 6.961, 5.446], [0.535, 5.829, 9.131], [5.247, 9.034, 14.563], [2.395, 1.121, 5.729], [9.981, 9.99, 9.133], [4.29, 2.189, 10.037], [0.201, 0.15, 6.814], [9.241, 6.435, 7.062], [7.943, 5.784, 7.754], [0.444, 2.184, 10.139], [3.154, 8.936, 8.662], [0.178, 9.054, 11.69], [3.209, 3.175, 9.334], [5.884, 4.93, 5.161], [5.714, 4.178, 21.822], [5.717, 7.679, 21.816], [8.242, 0.685, 22.017], [8.124, 5.956, 18.166], [8.239, 7.683, 22.014], [4.458, 0.678, 23.4], [5.706, 0.76, 19.69], [9.708, 4.181, 23.412], [2.988, 7.675, 22.007], [4.36, 5.871, 19.872], [1.805, 4.098, 18.234], [0.467, 0.691, 21.818], [1.722, 2.372, 20.118], [3.112, 5.861, 16.327], [4.459, 4.176, 23.405], [8.262, 2.538, 18.634], [3.822, 7.473, 15.198], [5.748, 2.43, 23.78], [6.94, 2.52, 20.202], [0.463, 4.179, 21.829], [9.708, 7.682, 23.4], [0.296, 1.259, 16.072], [0.481, 4.052, 19.731], [3.308, 2.424, 23.834], [5.595, 6.41, 15.843], [1.733, 9.579, 20.057], [0.499, 9.433, 23.763], [1.604, 0.7, 14.571], [1.876, 9.429, 22.295], [0.466, 7.677, 21.818], [2.992, 0.682, 22.009], [3.309, 9.426, 23.821], [3.114, 9.248, 16.11], [0.341, 0.705, 19.655], [5.54, 4.196, 19.67], [9.665, 2.37, 20.08], [8.558, 5.937, 23.833], [9.711, 0.682, 23.403], [5.718, 0.689, 21.82], [1.872, 2.429, 22.308], [2.896, 9.242, 13.312], [5.747, 9.43, 23.767], [5.74, 1.938, 14.64], [7.124, 5.931, 22.305], [3.065, 2.354, 18.37], [8.239, 4.182, 22.026], [3.628, 4.195, 14.092], [3.309, 5.931, 23.831], [5.671, 7.555, 19.676], [7.126, 9.433, 22.304], [4.116, 7.944, 18.493], [1.472, 5.854, 20.123], [2.696, 9.345, 18.157], [4.078, 0.303, 18.655], [4.456, 7.676, 23.395], [1.871, 5.926, 22.308], [8.56, 9.432, 23.832], [2.832, 5.996, 18.449], [0.498, 5.933, 23.779], [7.124, 2.432, 22.31], [6.877, 7.607, 18.116], [6.873, 4.621, 14.602], [7.055, 0.881, 18.218], [10.314, 9.72, 15.916], [6.959, 5.845, 20.073], [6.498, 9.412, 20.136], [0.817, 3.233, 15.744], [4.456, 2.468, 19.851], [8.56, 2.431, 23.839], [5.747, 5.93, 23.772], [0.5, 2.428, 23.782], [2.988, 4.178, 22.022], [9.607, 1.229, 17.792], [2.889, 5.196, 11.895], [1.64, 7.617, 18.144], [6.834, 4.015, 17.98], [3.864, 8.88, 11.634], [0.395, 7.86, 19.778], [4.246, 4.164, 18.046], [5.087, 3.948, 15.961], [1.709, 7.131, 14.559], [9.624, 9.675, 19.62], [9.389, 4.352, 18.531], [1.358, 4.892, 14.628], [0.768, 9.097, 13.916], [8.295, 6.137, 16.182], [3.861, 0.445, 14.635], [8.485, 9.362, 17.724], [9.448, 7.251, 18.622], [7.618, 1.832, 13.597], [7.339, 7.448, 14.1], [9.158, 1.695, 14.958], [1.6, 0.794, 17.874], [3.695, 2.091, 16.424]]}, "structure_after_r2SCAN": {"cell_angstrom": [10.5, 10.5, 29.0], "elements": "Si Si O O O O O Si O O Si O O O Si O O O Si O O Si Si O O O O Si O O O O Si O Si O Si O Si O O O O O Si O Si Si Si O O Si Si O O O O O O Si O O O O O Si O Si Si O Si O O O O Hf O Hf Hf Hf O O O O O O Hf Hf Hf O O O Hf Hf Hf O O O O O Hf O O O O Hf Hf O O Hf O Hf O O O Hf Hf O O O Hf Hf O O Hf O Hf Hf O Hf O Hf O O O O O O O O O O O O O O O O Mg Mg O Th O O O Th Th O Th Th O Th O O O O", "tags": "0001110101000000110010010001101100011110110111111000000001011011000101102221221221121121121221121121222211112222121212121211112221221111111122221111111111111111111111", "positions_angstrom": [[7.484, 8.54, 6.125], [7.099, 0.85, 6.114], [1.597, 6.34, 5.783], [4.681, 6.742, 13.13], [5.58, 4.51, 12.061], [4.997, 0.262, 11.809], [4.735, 9.194, 8.792], [4.328, 5.222, 12.75], [6.748, 2.186, 5.247], [1.026, 0.748, 10.653], [2.865, 2.581, 6.25], [6.34, 3.605, 7.358], [8.898, 7.745, 6.172], [1.711, 3.65, 5.813], [1.023, 4.974, 6.424], [5.766, 0.5, 7.014], [7.83, 9.418, 15.543], [8.178, 4.328, 11.803], [5.43, 6.338, 5.889], [4.28, 2.982, 5.61], [6.677, 2.354, 11.17], [6.027, 9.98, 8.264], [9.657, 0.68, 7.944], [10.054, 2.77, 11.318], [5.428, 6.012, 7.504], [2.886, 7.628, 7.74], [1.308, 4.886, 8.026], [7.355, 9.007, 14.07], [1.718, 6.43, 10.037], [9.919, 5.189, 6.233], [6.428, 0.402, 9.538], [10.582, 4.889, 12.858], [6.574, 5.019, 8.141], [10.076, 2.051, 8.738], [5.82, 3.424, 5.817], [3.736, 4.7, 9.412], [5.534, 1.226, 10.651], [7.925, 10.155, 13.056], [3.23, 5.966, 10.353], [6.456, 7.503, 5.459], [1.794, 3.093, 10.036], [10.02, 5.108, 10.115], [7.07, 8.876, 7.673], [4.178, 7.227, 10.453], [6.753, 4.008, 11.122], [6.614, 4.694, 9.695], [9.807, 4.398, 11.562], [7.575, 6.206, 14.782], [0.627, 9.712, 10.263], [3.097, 2.569, 7.85], [2.08, 8.963, 5.654], [1.762, 10.338, 6.484], [2.645, 7.499, 6.135], [8.332, 1.097, 7.134], [2.472, 10.2, 7.928], [7.482, 9.965, 5.314], [10.321, 6.966, 8.183], [2.112, 9.011, 9.934], [4.007, 6.961, 5.446], [0.574, 5.848, 9.121], [5.707, 9.019, 14.047], [2.395, 1.121, 5.729], [9.917, 9.99, 9.111], [4.356, 2.172, 10.044], [0.201, 0.15, 6.814], [9.241, 6.435, 7.062], [7.943, 5.784, 7.754], [0.487, 2.155, 10.119], [3.154, 8.936, 8.662], [0.156, 9.009, 11.621], [3.258, 3.148, 9.337], [5.884, 4.93, 5.161], [6.28, 4.256, 21.512], [6.282, 7.757, 21.505], [8.807, 0.763, 21.706], [8.65, 6.021, 17.838], [8.804, 7.761, 21.703], [5.023, 0.756, 23.089], [6.25, 0.841, 19.38], [10.273, 4.259, 23.101], [3.553, 7.753, 21.696], [4.93, 5.933, 19.591], [2.328, 4.203, 17.921], [1.033, 0.769, 21.508], [2.27, 2.456, 19.804], [3.591, 6.02, 16.139], [5.025, 4.254, 23.095], [8.799, 2.629, 18.32], [4.207, 7.559, 14.945], [6.313, 2.508, 23.469], [7.503, 2.602, 19.887], [1.029, 4.257, 21.518], [10.273, 7.76, 23.09], [0.769, 1.247, 15.835], [1.024, 4.132, 19.418], [3.874, 2.502, 23.524], [6.069, 6.446, 15.449], [2.288, 9.67, 19.791], [1.065, 9.511, 23.452], [2.001, 0.683, 14.278], [2.442, 9.507, 21.985], [1.031, 7.755, 21.508], [3.557, 0.76, 21.699], [3.874, 9.504, 23.51], [3.749, 9.321, 15.902], [0.854, 0.771, 19.368], [6.095, 4.267, 19.359], [10.203, 2.461, 19.769], [9.124, 6.015, 23.523], [10.277, 0.761, 23.093], [6.284, 0.767, 21.51], [2.438, 2.507, 21.998], [3.271, 9.094, 13.279], [6.313, 9.508, 23.457], [6.169, 1.998, 14.287], [7.689, 6.009, 21.994], [3.6, 2.426, 18.078], [8.805, 4.26, 21.715], [3.866, 4.338, 14.027], [3.875, 6.01, 23.521], [6.23, 7.622, 19.384], [7.692, 9.511, 21.993], [4.621, 8.042, 18.315], [2.008, 5.931, 19.829], [3.222, 9.437, 17.919], [4.61, 0.398, 18.379], [5.022, 7.754, 23.084], [2.437, 6.004, 21.997], [9.126, 9.51, 23.521], [3.373, 6.111, 18.211], [1.064, 6.011, 23.469], [7.689, 2.511, 22.0], [7.363, 7.633, 17.778], [7.425, 4.622, 14.38], [7.544, 1.001, 17.871], [10.744, 9.697, 15.757], [7.531, 5.91, 19.76], [7.084, 9.49, 19.79], [1.287, 3.191, 15.63], [5.011, 2.546, 19.555], [9.126, 2.509, 23.528], [6.313, 6.008, 23.461], [1.065, 2.506, 23.472], [3.554, 4.256, 21.712], [10.101, 1.249, 17.549], [3.024, 5.216, 11.815], [2.159, 7.717, 17.87], [7.371, 4.093, 17.64], [4.5, 8.563, 11.855], [0.888, 7.956, 19.467], [4.776, 4.224, 17.755], [5.582, 3.988, 15.666], [2.03, 7.146, 14.421], [10.184, 9.715, 19.322], [9.935, 4.431, 18.201], [1.596, 4.993, 14.658], [1.1, 9.1, 13.716], [8.815, 6.247, 15.839], [4.303, 0.491, 14.317], [8.925, 9.433, 17.443], [9.957, 7.333, 18.27], [8.122, 1.858, 13.339], [7.817, 7.446, 13.711], [9.615, 1.67, 14.761], [2.117, 0.843, 17.6], [4.201, 2.147, 16.131]]}, "run_times": ["melt and quench of 2 cells with the learned potential PET-MAD, 64 runs (166 atoms): 3,061 to 6,061 s each on 4 vCPUs (AMD EPYC, Intel Xeon).", "r²SCAN relaxation, 127 runs (166 atoms): 162 to 914 s each on 16 vCPUs (AMD EPYC, Intel Xeon).", "HSE06 single point, 4 runs (166 atoms): 492 to 948 s each on 16 vCPUs (AMD EPYC, Intel Xeon)."]}